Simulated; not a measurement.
{"formula": "CsKCl6", "space_group": "P2/m", "property": "electric field gradients and quadrupole couplings", "method": {"name": "r²SCAN+rVV10", "program": "dft", "known_error": "In our tests on 74 crystals, 83 quadrupole couplings of various elements lay typically 10% from the measured ones, and within 25% four times in five, though small ones can be far off."}, "notes": ["The gradients are for atoms at rest. Vzz is the tensor's principal value of largest size. A coupling is the size of eQVzz/h, for the isotope's tabulated quadrupole moment Q (Stone, IAEA, INDC(NDS)-0833, 2021). A site's number counts its element's sites in the structure's order.", "The remaining notes are on the crystal's structure and ground state.", "DFT overbinds the Cl₃⁻ ion. In our test of the free ion, Cl⁻ and Cl₂ bind by 1.07 eV in CCSD(T), but by 1.50 in r²SCAN and 1.29 in HSE06. So a crystal that holds it can seem more stable than it is, by about that difference for each ion. In our tests on three salts of Br₃⁻ and I₃⁻, which are measured from the solid halogens, r²SCAN and HSE06 differed by under 0.1 eV, against 0.6 to 0.7 for those of F₃⁻.", "The gap of a halide in r²SCAN+rVV10 is typically 25 to 35% too narrow, by our tests."], "values": {"sites": {"Cs": {"Vzz_1e21_V_per_m2": 4.2, "asymmetry": 0.12, "isotope": "133Cs", "quadrupole_coupling_size_MHz": 0.348, "highest_NQR_line_MHz": 0.075}, "K": {"Vzz_1e21_V_per_m2": 1.12, "asymmetry": 0.2, "isotope": "39K", "quadrupole_coupling_size_MHz": 1.63, "highest_NQR_line_MHz": 0.823}, "Cl1": {"Vzz_1e21_V_per_m2": 57.4, "asymmetry": 0.0, "Vzz_axis": "towards a neighbouring Cl", "isotope": "35Cl", "quadrupole_coupling_size_MHz": 113, "highest_NQR_line_MHz": 56.7}, "Cl2": {"Vzz_1e21_V_per_m2": 57.5, "asymmetry": 0.0, "Vzz_axis": "towards a neighbouring Cl", "isotope": "35Cl", "quadrupole_coupling_size_MHz": 114, "highest_NQR_line_MHz": 56.8}, "Cl3": {"Vzz_1e21_V_per_m2": 27.1, "asymmetry": 0.06, "Vzz_axis": "towards a neighbouring Cl", "isotope": "35Cl", "quadrupole_coupling_size_MHz": 53.6, "highest_NQR_line_MHz": 26.8}, "Cl4": {"Vzz_1e21_V_per_m2": 28.2, "asymmetry": 0.07, "Vzz_axis": "towards a neighbouring Cl", "isotope": "35Cl", "quadrupole_coupling_size_MHz": 55.7, "highest_NQR_line_MHz": 27.9}}}, "structure": {"cell": {"a": 5.051, "b": 5.907, "c": 7.843, "beta": 103.8}, "sites": [["Cs", "1a", 0, 0, 0], ["K", "1h", 0.5, 0.5, 0.5], ["Cl", "1c", 0, 0, 0.5], ["Cl", "1e", 0.5, 0.5, 0], ["Cl", "2m", 0.4175, 0, 0.6949], ["Cl", "2n", 0.1028, 0.5, 0.7816]], "relaxed_in": "r²SCAN+rVV10", "starting_structure": "a calculated one from the Open Quantum Materials Database"}, "ground_state": {"method": "r²SCAN+rVV10", "program": "dft", "energy_above_hull_meV_per_atom": 25, "magnetic_order": "none"}, "notes_on_the_results": {"notes": ["By Löwdin's projections, Cl1's p orbital along the axis of Vzz holds 1.07 electrons, and the two across it 1.96 each on average; Cl2's p orbital along the axis of Vzz holds 1.06 electrons, and the two across it 1.95 each on average; Cl4's p orbital along the axis of Vzz holds 1.46 electrons, and the two across it 1.93 each on average. These counts move charge from anions to cations, so they compare only between sites with like neighbours, and to about 0.03 electron. In our tests such counts followed large changes of a gradient, but not always those of about 10%.", "The remaining notes are on the crystal's structure and ground state.", "The crystal's relaxation began in space group P-1 with 8 atoms in the primitive cell, and ended within 0.03 Å of the higher symmetry of space group P2/m."]}, "run_times": {"this_property": ["r²SCAN+rVV10 single point with electric field gradients (8 atoms, 192 k-points): 7 s on 16 vCPUs (AMD EPYC).", "r²SCAN+rVV10 single point (8 atoms, 192 k-points): 7 s on 16 vCPUs (Intel Xeon).", "Together these used 3.7 vCPU-minutes."]}}